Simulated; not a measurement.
{"subject": "Segregation of Ni to the coincidence interface of Mo(110) with β-Si3N4(0001)", "series": ["Guests at the coincidence interface of Mo(110) with β-Si3N4(0001), in which the guest changes", "Ni at the interfaces of Mo (bcc), in which the other material or the faces that meet changes"], "method": "Plane-wave PAW r²SCAN, at a cutoff of 510 eV, with no spin–orbit coupling, zero-point energy or entropy. The periodic cell has 202 sites and one guest for every 1.05 nm² of the interface, 7.7 Å from its images. Its size is fixed, and its second interface, whose atoms are held, is 13.0 Å away across the Mo. The learned potential PET-MAD proposed forms at the interface from 45 starts. r²SCAN relaxed 8 of those forms, mostly the likeliest to be lowest. The perfect crystal, in a cell of 128 sites, was searched likewise. The starts had the guest both on sites and in holes, and an atom that it replaces goes to the perfect crystal. A guest beside a vacancy wasn't tried, and a large one may lie lower there. Nor was it tried on the sites of the Si3N4 or inside that, where it may lie lower. Relaxations ran to 0.015 eV/Å, looser than the program's default, on 3 k-points with a Gaussian smearing of 0.25 eV. Each energy is a single point on 24 k-points, at a smearing of 0.15 eV, with a search for lower electronic states, extrapolated to no smearing. In those the program solves a few k-points and interpolates to the rest, which isn't its default, and the search's trials take a coarser mesh. The other cells' meshes are about as dense. The other methods are such single points on r²SCAN's lowest structures, scaled to their own volume of Mo: PBEsol (480 eV, lengths × 0.9932) and RPBE (480 eV, lengths × 1.008). Neighbours are an element's atoms up to 1.25 times as far as its nearest. A segregation energy is a form's energy less that of the guest's lowest form in the perfect crystal, so a negative one means that the interface binds it. Whether the guest would dissolve or precipitate isn't tested.", "known_errors": "In our tests on 6 cases at interfaces, twice the area moved the lowest segregation energy by 0.04 eV on average (8% of the mean size, and at most 0.11 eV), and the change in the work of separation by 0.07 eV on average (8% of the mean size, and at most 0.18 eV). Harder searches on other potentials found a form over 0.05 eV lower, in the bulk or at the interface, in none of 20 random cases, and on the faces in 4 of 20. None of those tests had a compound wire or SiO2. ", "lab_check": "Too few measurements could be compared to pass or fail our segregation energies at interfaces. Against the only one, a loosely measured enthalpy at Al's interface with Al₂O₃, r²SCAN bound the guest too weakly, by 57% of the measured size.", "clean_interface": {"method": "r²SCAN", "surface_cells_of_wire_and_partner": [15, 2], "angle_between_their_shortest_lattice_vectors_deg": 19.5, "wire_strain_percent": 0, "partner_principal_strains_percent": [3.6, 1.5], "wire_thickness_A": 13.0, "partner_thickness_A": 12.1, "wire_atoms_in_a_full_layer": 15, "wire_atoms_added_at_the_interface": 0, "wires_outer_layers": [{"atoms": 15, "spacing_from_the_partners_first_layer_A": 1.93}], "pairs_across_the_interface": {"Mo-N": {"shortest_A": 2.11, "within_2.7_A": {"pairs_per_nm2": 15.2, "mean_A": 2.3}}, "Mo-Si": {"shortest_A": 2.39, "within_3.18_A": {"pairs_per_nm2": 18.0, "mean_A": 2.68}}}, "work_of_separation_J_m2": 3.3, "parted_face": "The faces keep the interface's own arrangement or number of atoms, so they aren't both perfect.", "work_of_adhesion_against_a_perfect_face_J_m2": 3.16, "work_of_parting_one_layer_within_the_wire_J_m2": 5.85, "found_by": "learned potentials' searches over translations and the number of the wire's atoms, with the lowest forms relaxed in r²SCAN. The orientation and termination were chosen, and the interface was kept sharp."}, "in_the_perfect_crystal": [{"form": "in place of Mo", "r²SCAN": {"site_without_the_guest": {"neighbours": "14 Mo at a mean 2.91 Å", "Voronoi_volume_A3": 15.6}, "guest_to_neighbours_A": {"Mo": [2.73, 2.73, 2.73, 2.73, 2.73, 2.74, 2.74, 2.74, 3.09, 3.09, 3.1, 3.1, 3.1, 3.1]}, "guest_Voronoi_volume_A3": 15.5, "largest_move_of_the_host_A": 0.06, "guest_Bader_charge_e": -0.45}}], "at_the_interface": [{"form": "in place of Mo, 1.2 Å from the plane", "such_places_per_nm2": 0.95, "r²SCAN": {"site_without_the_guest": {"neighbours": "1 Si at a mean 2.48 Å, 9 Mo at a mean 2.79 Å and 5 N at a mean 3.40 Å", "Voronoi_volume_A3": 15.3}, "guest_to_neighbours_A": {"Si": [2.27], "Mo": [2.5, 2.64, 2.68, 2.71, 2.71, 2.87, 2.89, 3.0, 3.02]}, "guest_Voronoi_volume_A3": 14.8, "largest_move_of_the_host_A": 0.12, "guest_Bader_charge_e": -0.68, "segregation_energy_eV": -1.7}}, {"form": "in place of Mo, 1.1 Å from the plane", "such_places_per_nm2": 0.95, "r²SCAN": {"site_without_the_guest": {"neighbours": "1 Si at a mean 2.39 Å, 1 N at a mean 2.48 Å and 10 Mo at a mean 2.86 Å", "Voronoi_volume_A3": 15.3}, "guest_to_neighbours_A": {"Si": [2.25], "Mo": [2.5, 2.6, 2.65, 2.71, 2.77, 2.84, 2.87, 2.89, 3.02], "N": [2.89, 3.52]}, "guest_Voronoi_volume_A3": 14.7, "largest_move_of_the_host_A": 0.33, "guest_Bader_charge_e": -0.62, "segregation_energy_eV": -1.28}}, {"form": "in place of Mo, 1.1 Å from the plane", "such_places_per_nm2": 0.95, "r²SCAN": {"site_without_the_guest": {"neighbours": "1 N at a mean 2.26 Å, 10 Mo at a mean 2.86 Å and 3 Si at a mean 2.80 Å", "Voronoi_volume_A3": 14.6}, "guest_to_neighbours_A": {"N": [2.1], "Mo": [2.61, 2.61, 2.73, 2.81, 2.86, 2.92, 3.0, 3.0, 3.02, 3.14], "Si": [2.66, 2.7, 2.84]}, "guest_Voronoi_volume_A3": 14.2, "largest_move_of_the_host_A": 0.11, "guest_Bader_charge_e": -0.24, "segregation_energy_eV": -1.18}}, {"form": "in place of Mo, 0.9 Å from the plane", "such_places_per_nm2": 0.95, "r²SCAN": {"site_without_the_guest": {"neighbours": "2 N at a mean 2.40 Å, 2 Si at a mean 2.63 Å and 10 Mo at a mean 2.96 Å", "Voronoi_volume_A3": 14.8}, "guest_off_that_site_A": 0.37, "guest_to_neighbours_A": {"N": [2.28], "Si": [2.41, 2.85], "Mo": [2.47, 2.65, 2.75, 2.78, 2.84, 2.95, 2.95, 3.0, 3.08]}, "guest_Voronoi_volume_A3": 14.4, "largest_move_of_the_host_A": 0.51, "guest_Bader_charge_e": -0.33, "segregation_energy_eV": -0.97}}, {"form": "in place of Mo, 0.9 Å from the plane (the roomiest site)", "such_places_per_nm2": 0.95, "r²SCAN": {"site_without_the_guest": {"neighbours": "9 Mo at a mean 2.86 Å, 1 N at a mean 2.64 Å and 4 Si at a mean 3.57 Å", "Voronoi_volume_A3": 16.9}, "guest_off_that_site_A": 0.38, "guest_to_neighbours_A": {"Mo": [2.46, 2.56, 2.64, 2.7, 2.72, 2.9, 2.91, 2.93, 3.02], "N": [3.15, 3.63, 3.81], "Si": [3.31, 4.0, 4.08, 4.09]}, "guest_Voronoi_volume_A3": 17.1, "largest_move_of_the_host_A": 0.24, "guest_Bader_charge_e": -0.41, "segregation_energy_eV": -0.71}}, {"form": "in place of Mo, 1.0 Å from the plane", "such_places_per_nm2": 0.95, "r²SCAN": {"site_without_the_guest": {"neighbours": "1 N at a mean 2.23 Å, 1 Si at a mean 2.42 Å and 10 Mo at a mean 2.88 Å", "Voronoi_volume_A3": 15.1}, "guest_to_neighbours_A": {"N": [2.09], "Si": [2.21], "Mo": [2.62, 2.71, 2.72, 2.77, 2.79, 2.82, 3.03, 3.07, 3.17, 3.23]}, "guest_Voronoi_volume_A3": 14.8, "largest_move_of_the_host_A": 0.1, "guest_Bader_charge_e": -0.36, "segregation_energy_eV": -0.64}}, {"form": "in place of Mo, 0.8 Å from the plane (the tightest site)", "such_places_per_nm2": 0.95, "r²SCAN": {"site_without_the_guest": {"neighbours": "2 N at a mean 2.15 Å, 2 Si at a mean 2.77 Å and 9 Mo at a mean 2.90 Å", "Voronoi_volume_A3": 13.9}, "guest_to_neighbours_A": {"N": [1.97, 2.01], "Si": [2.43, 2.89], "Mo": [2.56, 2.64, 2.72, 2.81, 2.93, 3.0, 3.12]}, "guest_Voronoi_volume_A3": 13.3, "largest_move_of_the_host_A": 0.14, "guest_Bader_charge_e": 0.13, "segregation_energy_eV": -0.01}}], "lowest_form": {"segregation_energy_eV": {"r²SCAN": -1.7, "PBEsol": -1.64, "RPBE": -1.52}, "agreement": "The methods agree on the sign. In r²SCAN, PBEsol and RPBE the interface binds the guest. They span 0.18 eV, or 11% of the largest."}, "cohesion": {"method": "The cell is parted between its two materials by 13 Å of vacuum, with a dipole correction, and relaxed. The change in the work of separation is the guest's energy on the faces less that in its lowest form at the interface (Rice and Wang's measure), so a positive one strengthens it and a negative one embrittles it. This is ideal brittle parting, with no plasticity, and it matters only as far as the guest gathers there. r²SCAN relaxed 4 of the potential's forms on the faces. The two materials stay joined at the cell's second interface.", "lab_check": "This sort missed its lab check, of the sign of a guest's effect on adhesion. With the guest in the lowest form that counted on either face, r²SCAN (in some cases r²SCAN+rVV10) had the right sign in 12 of 13 cases where it lowers a measured adhesion, and in 6 of 11 where it raises one (3 of 11 before we found values on oxides' faces unsound, and stopped counting them). With the guest kept on the wire's face those were 9 of 13 and 9 of 11. Most of the measurements are loose, and a bare face can be far more reactive than a real one.", "doubts": ["Some of these results are doubtful; see the notes after them."], "with_the_guest_on_the_face_of_the_wire": {"form": "in place of Mo, 0.2 Å beneath the outermost plane of the face of Mo", "r²SCAN": {"site_without_the_guest": {"neighbours": "10 Mo at a mean 2.87 Å"}, "guest_to_neighbours_A": {"Mo": [2.53, 2.54, 2.76, 2.76, 2.76, 2.76, 2.91, 2.91, 3.12, 3.12]}, "largest_move_of_the_host_A": 0.06, "guest_Bader_charge_e": -0.56, "change_in_work_function_eV": -0.05, "segregation_energy_eV": -0.83}, "change_in_work_of_separation_eV_per_guest": {"r²SCAN": 0.87, "PBEsol": 0.84, "RPBE": 0.71}}, "with_the_guest_on_the_face_of_the_other_material": {"form": "added, 0.4 Å beneath the outermost plane of the face of Si3N4, though open to the vacuum", "r²SCAN": {"guest_to_neighbours_A": {"N": [1.81, 1.93], "Si": [2.14, 2.67]}, "largest_move_of_the_host_A": 0.58, "guest_Bader_charge_e": 0.3, "change_in_work_function_eV": -0.3}}, "notes_on_the_results": {"doubts": ["So its faces are metastable, and the value of a guest that disturbs them is unsure by up to about 0.9 eV.", "The bare Si3N4 is rough and soft. "]}}, "structure": {"about": "The lowest form at the interface, relaxed in r²SCAN, in Å, from the guest outwards. The interface is normal to z.", "cell": [[0.0, 7.718, 0.0], [-13.643, 0.0, 0.0], [-1.589, -1.195, 25.086]], "atoms": "Ni 0.00 0.00 0.00; Si 0.53 0.84 2.04; Mo 0.96 1.14 -2.01; Mo -0.89 -1.49 -1.98; Mo -2.67 -0.15 0.15; Mo -0.97 2.52 0.24; Mo 2.67 -0.32 0.31; Mo 0.94 -2.69 0.30; Mo -1.76 1.10 -2.02; Mo 1.79 2.39 0.27; Mo 1.77 -1.46 -1.96; Mo -1.72 -2.62 0.27; N 2.28 1.01 1.94; N -2.13 -1.27 2.08; N -0.02 2.51 2.11; N 2.28 -1.91 1.73; N 0.06 0.11 3.55; Si -1.04 -1.24 3.45; Mo -0.01 3.67 -1.96; Mo -3.58 2.25 0.18; N 0.06 -2.63 3.33; Mo 0.02 -0.17 -4.25; Mo 3.63 1.12 -1.99; Mo -3.60 -1.45 -2.03; Si 1.81 -2.36 3.41; Si -3.86 -1.02 2.20; Mo 3.64 -2.77 0.18; Si 3.99 0.74 2.20; Si -0.58 3.45 3.46; Mo -0.89 2.40 -4.22; Mo 2.72 3.69 -1.96; Mo -2.71 3.68 -2.02; Mo -2.70 -0.18 -4.24; Mo 2.73 -0.18 -4.24; Mo -4.53 1.10 -2.03; Si 0.63 1.03 4.94; Mo 0.92 -2.75 -4.23; Mo 4.53 -1.43 -2.02; Mo 1.82 2.40 -4.23; Mo -4.47 -2.75 0.03; Si 3.36 3.52 2.09; Mo 4.74 2.37 0.12; Mo -1.81 -2.75 -4.24; Mo 5.44 -0.24 0.21; Si -3.36 3.71 2.20; N -1.96 -1.20 4.97; Mo -5.47 -0.25 0.22; N -4.50 2.37 2.13; N 2.40 1.26 4.88; N -4.24 -0.14 3.64; N -0.11 2.64 4.95; N -2.34 3.64 3.60; N 2.34 -1.53 4.89; N -4.49 -2.66 2.28; N 4.64 2.38 2.41; N 4.53 -0.16 3.58; N 2.63 -3.89 3.61; Si 3.44 -0.17 4.94; Mo -3.63 2.38 -4.24; Mo 3.62 -2.75 -4.23; Si -4.95 1.46 3.52; Si -3.71 -1.01 5.04; N 0.13 0.22 6.40; Si 3.12 2.87 4.99; Si -0.94 -1.19 6.39; Mo 0.92 1.10 -6.46; Mo 4.55 2.38 -4.23; Mo -0.90 -1.47 -6.48; Mo -6.26 2.44 0.23; Mo 6.40 1.08 -1.99; Mo -1.81 1.08 -6.46; Mo -4.53 -2.76 -4.25; Mo -6.36 -1.46 -2.04; Mo -5.45 3.64 -2.01; N 0.11 -2.61 6.35; Mo 1.82 -1.47 -6.47; Mo 6.32 -2.73 0.09; Mo 5.47 3.67 -2.04; Mo 5.46 -0.19 -4.25; Mo -5.45 -0.20 -4.26; Si 1.87 -2.41 6.36; N -4.45 2.28 4.99; Si 6.27 -0.40 3.46; N -4.43 -2.63 5.02; Si -6.22 -2.93 2.19; N -6.87 -1.20 1.95; Si -3.37 -4.04 5.02; Si -0.60 3.49 6.39; Si 5.87 2.59 3.63; Mo 0.00 3.66 -6.45; Mo 3.63 1.11 -6.47; N 4.88 2.68 5.06; Mo -3.65 -1.48 -6.48; N -6.70 1.23 3.46; N -4.19 -0.14 6.47; N 4.43 -0.21 6.39; Mo -2.73 3.67 -6.45; Mo 2.73 3.67 -6.47; Si 0.65 1.05 7.86; N -2.37 -4.06 6.45; Mo -4.54 1.07 -6.48; Mo -6.37 2.38 -4.25; N 2.63 -4.00 6.43; Mo 4.54 -1.48 -6.49; Mo 6.37 -2.77 -4.25; N -1.91 -1.15 7.85; Si -4.95 1.45 6.44; N -0.11 2.64 7.84; N 2.41 1.25 7.85; N 2.39 -1.58 7.81; Si -6.19 -2.81 5.04; N -6.78 -3.68 3.64; Si 3.45 -0.17 7.83; N -6.92 -1.22 4.95; Mo -0.01 -0.16 -8.70; Si -3.68 -0.98 7.91; Si 6.21 -0.35 6.37; Si 3.12 2.87 7.89; Mo -0.90 2.37 -8.65; Mo 2.72 -0.16 -8.72; Mo 6.36 1.07 -6.48; Si 5.88 2.69 6.48; Mo 0.88 -2.76 -8.70; Mo -2.71 -0.20 -8.77; Mo -6.37 -1.49 -6.48; Mo 1.81 2.41 -8.70; Mo -5.46 3.66 -6.47; Mo 5.45 3.66 -6.49; Mo -1.80 -2.71 -8.66; N 0.17 0.20 9.31; N -4.42 2.30 7.87; N -6.71 1.26 6.41; Si -0.92 -1.18 9.28; N -4.40 -2.59 7.94; Si -3.35 -4.01 7.91; Mo -3.61 2.33 -8.63; N 0.13 -2.61 9.29; N 4.89 2.73 7.91; Si 1.89 -2.42 9.27; Mo 3.63 -2.78 -8.70; N -6.69 -3.63 6.49; Mo 4.53 2.37 -8.77; Mo -4.55 -2.77 -8.69; Si -0.59 -4.23 9.28; N -4.17 -0.12 9.35; Mo 5.44 -0.21 -8.68; N 4.46 -0.16 9.25; Mo -5.46 -0.24 -8.80; Si -6.16 -2.76 7.91; N -2.35 -4.02 9.35; N 2.61 -4.02 9.35; N -6.92 -1.17 7.82; Si -4.92 1.48 9.32; Si 0.68 1.01 10.80; N -1.95 -1.15 10.71; N -0.07 2.59 10.68; Mo 1.74 -1.43 -10.78; Mo 0.89 1.30 -10.91; N 2.47 -1.58 10.69; Si 6.23 -0.29 9.24; Mo -0.99 -1.52 -11.00; Mo 6.36 -2.80 -8.73; N 2.43 1.24 10.83; Mo -1.74 1.04 -11.02; Si 3.50 -0.15 10.74; Si 5.90 2.74 9.33; Si -3.71 -0.96 10.83; Mo -0.05 3.72 -10.89; Mo 7.26 2.31 -8.69; N -6.70 1.32 9.33; Mo -2.74 3.66 -10.65; Mo 3.54 1.04 -10.99; Si 3.11 2.86 10.84; N -4.36 2.36 10.72; Mo -3.73 -1.73 -11.08; Mo 4.60 -1.54 -10.84; Mo -4.45 1.09 -10.98; Mo 2.72 3.76 -10.98; Si -3.30 -3.98 10.85; N -6.67 -3.57 9.37; N -4.39 -2.58 10.95; N 4.87 2.80 10.74; N 0.24 0.06 12.19; Si -0.93 -1.26 12.12; N 0.18 -2.64 12.05; Si 1.91 -2.36 12.13; Mo -5.53 3.44 -10.71; Mo 6.20 0.97 -10.98; N -6.84 -1.10 10.65; Si -6.16 -2.70 10.81; Mo 5.44 3.72 -10.96; Si -0.48 -4.27 12.13; N 4.58 -0.08 12.05; N -4.31 -0.07 12.20; N -2.21 -3.98 12.24; Si -4.85 1.61 12.21; Mo 7.29 -1.48 -10.96; N 2.58 -4.08 12.36; Si 5.84 2.89 12.16; N -6.64 1.42 12.22; Si -7.36 -0.23 12.05; N -6.80 -3.39 12.25"}, "run_times": ["relaxations with the learned potential PET-MAD, which propose the guest's sites, 3 runs (128 to 202 atoms): 167 to 390 s each on 16 vCPUs (AMD EPYC, Intel Xeon).", "r²SCAN relaxation, 4 runs (128 to 202 atoms): 151 to 1,027 s each on 8 vCPUs (AMD EPYC, Intel Xeon).", "r²SCAN relaxation, 10 runs (128 to 203 atoms): 503 to 1,852 s each on 16 vCPUs (AMD EPYC, Intel Xeon).", "r²SCAN single point, with a search for lower electronic states, in the DFT code, 2 runs (128 to 202 atoms): 35 to 65 s each on one H200.", "r²SCAN single point, with a search for lower electronic states, in the DFT code, 11 runs (128 to 203 atoms): 37 to 83 s each on one H100.", "PBEsol stresses of the perfect crystal, for its lattice, in the DFT code (1 atoms): 5 s on 16 vCPUs (AMD EPYC).", "PBEsol single point, with a search for lower electronic states, in the DFT code, 6 runs (128 to 203 atoms): 24 to 40 s each on one H100.", "PBEsol single point, with a search for lower electronic states, in the DFT code (128 atoms): 269 s on 16 vCPUs (AMD EPYC).", "RPBE stresses of the perfect crystal, for its lattice, in the DFT code (1 atoms): 4 s on 16 vCPUs (AMD EPYC).", "RPBE single point, with a search for lower electronic states, in the DFT code, 4 runs (128 to 203 atoms): 21 to 45 s each on one H100.", "RPBE single point, with a search for lower electronic states, in the DFT code (128 atoms): 164 s on 16 vCPUs (AMD EPYC).", "RPBE single point, with a search for lower electronic states, in the DFT code, 2 runs (202 atoms): 27 to 33 s each on one H200.", "r²SCAN relaxation (202 atoms): 18 s on one H200.", "r²SCAN relaxation, 5 runs (202 to 203 atoms): 26 to 52 s each on one H100."]}